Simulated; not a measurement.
{"film": "amorphous In–Ga–Zn oxide (In:Ga:Zn = 1:2:1)", "defect": "one added H", "method": "Plane-wave PAW DFT in VASP 6.6.1, with the potentials In_d, Ga_d_GW, Zn, O and H, at 450 eV, in a periodic amorphous cell of about 72 metal atoms, made self-consistent at the one k-point (¼, ¼, ¼). Each run begins with a rough one in PBEsol, which in a charged cell gives a BRMIX warning, as it starts from neutral atoms. Every run is a single point at a structure that r²SCAN relaxed in our DFT code, in a cell that a learned potential had quenched. A defect's structure is a minimum from a search about one site. It needn't be the lowest there, nor its charge the stable one. The cell has one defect for about 100 O, and a uniform background cancels any charge. Its O are matched to the perfect film's by the least movement, which also names any vacant site, and a distance from the defect is from the nearest of that site and its H. r²SCAN and LAK are meta-GGAs, and HSE06 is a screened hybrid. A quadrupole coupling, as NMR sees it, is C_Q = eQV_zz/h, where V_zz is the largest principal value in size of the electric field gradient at the nucleus, with the atoms at rest and no spin. η is that tensor's asymmetry, from 0 to 1, and near 1 the sign of C_Q means little. Q is 2.85783 for ²H, −25.58 for ¹⁷O, 772 for ¹¹⁵In, 107 for ⁷¹Ga and 122 for ⁶⁷Zn, in mb (Pyykkö, Mol. Phys. 116, 1328, 2018), the last good to 8%. The cores are frozen, so their polarisation is left out. The atoms described are any H, any hydroxyl's O, the nearest metal to any H on metal and, where electrons are trapped, the nearby metal or pair of metals whose spheres gain most s electrons in r²SCAN. Beside an H, those must also match the metals that hold the electrons in our DFT code. If that leaves no O or no metal, the most changed one is added, which is that within 4 Å whose 1s level the defect moves most, up or down. In, Ga and Zn count as bonded to O within 2.65, 2.35 and 2.5 Å, and to H within 2.45, 2.2 and 2.25, and H to O within 1.3.", "film's_making": "The film is modelled by 8 cubic, periodic and stoichiometric cells of 171 atoms, with no surface and no hydrogen of their own. A learned potential cooled each from a melt, at 10 K/ps from 1,900 to 700 K, at no pressure. r²SCAN relaxed the cells to zero pressure, though a cube keeps a shear stress of about 1 GPa, and aged them: it put a vacancy (neutral, and +2) or a proton at each O, or a hydride beside each metal atom, relaxed, undid that and relaxed again, and kept any form that was over 0.04 eV lower with no O–O or metal–metal bond. A wider search can still find lower ones. A sputtered or ALD film isn't made so, and its structure may differ.", "known_errors": "Against PySCF's r²SCAN with all electrons in 11 small molecules, the gradients at In, Ga and Zn were on average 10 to 12% too small with the usual potentials, and 2 to 4% with semicore ones, which free the next s and p shells. With either they were about 4% too small at O, and 3% too large at H. In four cells of amorphous InGaZnO₄, semicore potentials raised In's by 10%, Ga's by 9% and Zn's by 4%. No value here is corrected for that. In five defects' cells with the usual potentials, a cutoff of 600 eV or four k-points moved an element's in r²SCAN by under 1% on average. No larger cell was tried, and no second code has repeated a film.", "lab_check": "Against seven measured couplings of Zn, Ga and O in crystalline oxides and hydroxides, r²SCAN's median miss was 20%, which misses our bar of 15%, LAK's 20% and HSE06's 18%. r²SCAN's were 20 to 26% too small at three Ga, 43% at the one Zn, and up to 17% too large at three O. With semicore potentials, which we tried afterwards, its median miss was 18%. We found none at In or H, or in a film.", "series": "Quadrupole couplings: added H atoms in amorphous In–Ga–Zn oxide (In:Ga:Zn = 1:2:1)", "cell": {"name": "cell 5, site 161", "atoms_with_no_defect": "In18 Ga36 Zn18 O99", "side_Å": 13.03, "film's_density_g/cm³": 5.66}, "charge": "−1", "hydrogen_is": "H on metal", "atoms_within_4_Å_of_the_defect_or_described_below,_by_their_numbers_in_this_cell,_xyz_in_Å": "H 171: 0.00 0.00 0.00; Ga 31: -0.40 -0.89 1.21; O 143: -0.36 -1.70 -1.92; Zn 67: 2.05 1.18 -1.07; O 112: 1.55 2.00 0.68; O 109: 2.59 -0.63 -0.32; O 153: -2.13 -0.37 1.63; Ga 50: -0.68 -0.02 -2.67; O 77: 0.83 -0.63 2.58; O 161: -0.32 -2.72 0.81; O 119: 0.88 0.97 -2.58; Zn 64: 1.62 -1.86 -1.53; O 117: -1.41 2.55 0.05; In 16: 2.34 0.48 1.83; Ga 51: 0.28 3.18 0.12; Zn 55: -2.82 1.42 1.09; O 97: -2.33 0.70 -2.54; In 11: -1.79 -3.12 -0.71", "about_this_form": ["This form came from a search for H on metal, which usually isn't the lowest at this charge: in r²SCAN a hydroxyl beside a metal–metal bond is often lower.", "The film doesn't go back once this defect is undone, so its changes include a lasting rearrangement."], "nuclei": [{"nucleus": "²H of atom 171", "is": "an H on metal", "neighbours_(and_how_many_O_each_metal_has)": "Ga at 1.56 Å (3 O); nearest O at 2.59 and 2.62 Å", "C_Q_MHz": {"r²SCAN": 0.078, "LAK": 0.082, "HSE06": 0.079}, "η": {"r²SCAN": 0.05, "LAK": 0.05, "HSE06": 0.05}}, {"nucleus": "¹⁷O of atom 117", "is": "the most changed O within 4 Å", "neighbours_(and_how_many_O_each_metal_has)": "Ga at 1.81 Å (4 O), Zn at 2.08 Å (5 O), In at 2.14 Å (5 O)", "from_the_defect_Å": 2.91, "in_the_perfect_film": "Ga at 1.83 Å (4 O), Zn at 1.96 Å (4 O), In at 2.16 Å (5 O)", "moved_from_there_Å": 0.17, "in_the_perfect_film_in_r²SCAN": {"C_Q_MHz": 6.38, "η": 0.52}, "C_Q_MHz": {"r²SCAN": 6.11, "LAK": 5.73, "HSE06": 6.3}, "η": {"r²SCAN": 0.53, "LAK": 0.51, "HSE06": 0.53}}, {"nucleus": "⁷¹Ga of atom 31", "is": "the nearest metal to an H on metal", "neighbours": "O at 1.85, 1.86 and 1.87 Å; H at 1.56 Å; nearest metal In at 3.12 Å", "from_the_defect_Å": 1.56, "in_the_perfect_film": "O at 1.81, 1.83, 1.84 and 1.91 Å; nearest metal Ga at 3.12 Å", "moved_from_there_Å": 1.27, "in_the_perfect_film_in_r²SCAN": {"C_Q_MHz": 12.0, "η": 0.3}, "C_Q_MHz": {"r²SCAN": -15.3, "LAK": -15.1, "HSE06": -15.5}, "η": {"r²SCAN": 0.73, "LAK": 0.73, "HSE06": 0.74}}], "other_atoms_within_4_Å": {"columns": "the atom (and its neighbours), its distance from the defect in Å, C_Q in MHz in the perfect film in r²SCAN, the same here in r²SCAN, LAK and HSE06, and η here in r²SCAN", "rows": ["O 143 (InGaZn2) 2.59 -2.54 2.61 2.50 2.69 0.92", "Zn 67 (4 O) 2.60 12.8 -13.8 -14.1 -14.3 0.49", "O 112 (InGaZn) 2.62 5.26 5.23 4.97 5.37 0.90", "O 109 (InGaZn2) 2.68 -2.75 -3.03 -2.82 -3.15 0.70", "O 153 (Ga2Zn) 2.71 5.15 4.78 4.40 4.99 0.14", "Ga 50 (4 O) 2.75 -20.2 19.3 19.4 20.0 0.98", "O 77 (InGaZn) 2.78 5.31 5.21 4.64 5.48 0.33", "O 161 (InGa2) 2.86 5.55 5.50 5.17 5.68 0.69", "O 119 (InGaZn) 2.90 2.70 3.18 3.02 3.30 0.74", "Zn 64 (4 O) 2.90 13.5 12.2 12.4 12.3 0.82", "In 16 (5 O) 3.01 409 446 439 468 0.71", "Ga 51 (4 O) 3.19 24.6 26.6 26.6 27.5 0.68", "Zn 55 (5 O, was 4 O) 3.34 -20.9 19.6 20.1 19.8 0.85", "O 97 (In2Ga) 3.52 4.72 4.91 4.55 5.13 0.72", "In 11 (6 O, was 7 O) 3.67 -198 209 207 221 0.90"]}, "run_times": ["r²SCAN ground state, with core levels and field gradients, in VASP, 2 runs (171 to 172 atoms): 551 to 645 s each on 16 vCPUs (AMD EPYC).", "LAK ground state, with core levels and field gradients, in VASP (172 atoms): 620 s on 16 vCPUs (Intel Xeon).", "HSE06 ground state, with core levels and field gradients, in VASP (172 atoms): 4,577 s on 16 vCPUs (AMD EPYC)."]}